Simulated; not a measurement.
{"formula": "C10H8O2", "space_group": "P2_1", "property": "spin–orbit splittings at the band edges", "method": {"name": "r²SCAN with spin–orbit coupling", "program": "dft", "known_error": "In our tests on 11 semiconductors with no atom heavier than tellurium, r²SCAN's split-off energies were typically 5% under the measured ones (in Carrier and Wei, arXiv:cond-mat/0403409), while its gaps are usually too narrow, and its spin splittings have had only one test against measurement (Sakano et al., arXiv:1205.3005)."}, "notes": ["The bands, and so the gap, were made self-consistent with spin–orbit coupling, with no atom moved.", "Coordinates of k are in the reciprocal axes of the conventional cell.", "The remaining notes are on the crystal's structure and ground state.", "In a crystal of molecules, the gap in r²SCAN+rVV10 was typically 35 to 45% narrower than by G₀W₀ in our tests."], "structure": {"cell": {"a": 3.886, "b": 15.958, "c": 5.838, "beta": 95.28}, "sites": [["C", "2a", 0.0086, 0, 0.3774], ["C", "2a", 0.0285, 0.1478, 0.497], ["C", "2a", 0.0734, 0.4173, 0.5845], ["C", "2a", 0.0723, 0.5616, 0.4661], ["C", "2a", 0.2348, 0.3951, 0.3886], ["C", "2a", 0.2398, 0.5402, 0.2697], ["C", "2a", 0.2518, 0.6863, 0.167], ["C", "2a", 0.3164, 0.4555, 0.2327], ["C", "2a", 0.3295, 0.6062, 0.1205], ["C", "2a", 0.3396, 0.761, 0.0346], ["H", "2a", 0.0067, 0.3691, 0.7027], ["H", "2a", 0.1385, 0.0185, 0.2289], ["H", "2a", 0.1056, 0.7937, 0.9653], ["H", "2a", 0.4931, 0.8045, 0.1472], ["H", "2a", 0.2961, 0.3297, 0.362], ["H", "2a", 0.5153, 0.2422, 1.1074], ["H", "2a", 0.4469, 0.4386, 0.0828], ["H", "2a", 0.4652, 0.5936, 0.9702], ["O", "2a", 0.0774, 0.7068, 0.3522], ["O", "2a", 0.2003, 0.1726, 0.3474]], "relaxed_in": "r²SCAN+rVV10", "starting_structure": "a measured one from the Crystallography Open Database"}, "values": {"r²SCAN_gap_without_the_coupling_eV": 3.0, "r²SCAN_gap_with_the_coupling_eV": 3.0, "valence_top_at": "zone-boundary point k = (0.5, 0, 0)", "conduction_bottom_at": "zone-boundary point k = (0, 0, 0.5)", "valence_spin_splitting_meV": 0, "valence_spin_splitting_coefficient_α_eV_Å": "under 0.05", "conduction_spin_splitting_meV": 0, "conduction_spin_splitting_coefficient_α_eV_Å": "under 0.05"}, "ground_state": {"method": "r²SCAN+rVV10", "program": "dft", "energy_above_hull_meV_per_atom": 183, "magnetic_order": "none"}, "notes_on_the_results": {"notes": ["Without the coupling, neither edge is a threefold level that lies clear of the other bands, so no split-off energy is given.", "Spins at the valence edge: the band's two branches lie within 1 meV of each other. Near the zone-boundary point k = (0.5, 0, 0) they have no splitting that is linear in k, or one with a coefficient under 0.05 eV Å.", "Spins at the conduction edge: the band's two branches lie within 1 meV of each other. Near the zone-boundary point k = (0, 0, 0.5) they have no splitting that is linear in k, or one with a coefficient under 0.05 eV Å.", "The remaining notes are on the crystal's structure and ground state.", "Its volume ends 7% smaller than in the measured structure from which it began. The calculation leaves out thermal and zero-point expansion."]}, "run_times": {"this_property": ["r²SCAN single point (40 atoms, 24 k-points): 22 s on 4 vCPUs (Intel Xeon).", "r²SCAN single point (40 atoms, 120 k-points): 20 s on 16 vCPUs (Intel Xeon).", "r²SCAN single point with band energies, 3 runs (40 atoms, 24 k-points): from 6 s (bands at 10 k-points) to 23 s (bands at 79 k-points) on 16 vCPUs, summing to 40 s.", "r²SCAN+SOC single point with band energies (40 atoms, 24 k-points, with a search for the band edges over many further k-points): 2.0 min on 16 vCPUs (Intel Xeon).", "Together these used 50 vCPU-minutes."]}}